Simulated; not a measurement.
{"formula": "Y3IrSn3", "space_group": "C2/m", "property": "band gap", "method": {"name": "HSE06, without phonons or spin–orbit coupling", "program": "dft", "known_error": "In our tests HSE06 closed several narrow gaps, of up to 0.3 eV, and an optical one of 0.75 eV. A zero can also be false where the real crystal has a lower symmetry."}, "values": {"band_gap_eV": 0.0, "band_gap_with_spin_orbit_eV": null}, "structure": {"cell": {"a": 11.084, "b": 4.475, "c": 14.956, "beta": 109.23}, "sites": [["Y", "4i", 0.02, 0, 0.3802], ["Y", "4i", 0.0994, 0, 0.9226], ["Y", "4i", 0.2368, 0, 0.2423], ["Ir", "4i", 0.2554, 0, 0.618], ["Sn", "4i", 0.3514, 0, 0.4664], ["Sn", "4i", 0.3739, 0, 0.9235], ["Sn", "4i", 0.4793, 0, 0.766]], "relaxed_in": "r²SCAN", "starting_structure": "a calculated one from the Alexandria database"}, "ground_state": {"method": "r²SCAN", "program": "dft", "energy_above_hull_meV_per_atom": 20, "band_gap_eV": 0.0, "band_gap_with_spin_orbit_eV": 0.0, "magnetic_order": "none"}, "notes_on_the_results": {"notes": ["HSE06 with spin–orbit coupling wasn't run, since so plain a metal would have no gap with it either."]}, "run_times": {"this_property": ["HSE06 single point with band energies (14 atoms, 54 k-points, bands at 14 k-points): 48 s on 16 vCPUs (AMD EPYC)."]}}